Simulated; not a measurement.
{"formula": "La3Ag4Zn4", "space_group": "Immm", "property": "orbital make-up of the electronic states", "method": {"name": "r²SCAN, with Löwdin's projections of the states", "program": "our DFT code", "known_error": "In our tests on 61 crystals, our DFT code and VASP agreed within 0.05 eV on a centre and 1 point on a share nine times in ten, but another choice of orbitals often changes a share by 10 to 60% of itself, and typically moves a centre by 0.1 eV, or by 0.3 for an early metal's d and 0.7 for a metal's p."}, "notes": ["Our DFT code projects the states on free atoms' orbitals, made orthogonal by Löwdin's method, and our own script averages over energy, so counts and shares are approximate.", "A shell's centre is the mean energy of the middle 80% of its filled states, over all its element's atoms, and its marks are the means around their 10% and 90% points. Its count includes its share of the bonds, so a formally empty shell has one too.", "In our tests against measurement (in arXiv:1505.05245 and arXiv:2007.11150), r²SCAN put the d states of Zn and Cd 1.6 to 3.2 eV too high.", "Energies are from the Fermi level, and states are counted down to −12 eV, or −17 for La 5d and Zn 3d. A shell may have gaps between its marks, so its centre is a mean and needn't be a level. Weight in a distant band can pull a mark far out, and the centre too.", "Densities of states are of both spins, and are converged to about 5%, except beside narrow peaks and in dips. Those at the Fermi level are averaged over about 0.1 eV, so beside a steep edge they take in its tail.", "The rest of the states lies in shells that aren't named, such as most elements' outer s, or in no orbital, as between the atoms. Most metals' empty p shells aren't projected on, so their neighbours' counts and shares take in part of that weight.", "The d shell of La is wide enough to take in part of the neighbours' states, so its weight in the filled states and at the Fermi level can be too high.", "The f shell of La is empty in the free atom, so its count is mixed in from other states, and its weight in the filled states and at the Fermi level depends much on the projection."], "caution": "The crystal's structure or ground state is in some doubt; see the notes after the results.", "values": {"filled_shells": {"La 5d": {"electrons_per_atom": 2.6, "centre_eV": -1.89, "lower_mark_eV": -5.7, "upper_mark_eV": -0.2}, "La 4f": {"electrons_per_atom": 0.2, "centre_eV": -1.41, "lower_mark_eV": -5.6, "upper_mark_eV": -0.1}, "Ag 4d": {"electrons_per_atom": 9.8, "centre_eV": -5.1, "lower_mark_eV": -5.9, "upper_mark_eV": -4.3}, "Zn 3d": {"electrons_per_atom": 9.9, "centre_eV": -7.45, "lower_mark_eV": -7.6, "upper_mark_eV": -7.0}}, "states_at_the_fermi_level_per_eV_per_atom": 0.8, "mean_states_per_eV_per_atom_in_ranges_from_the_fermi_level": {"−1.5 to 0 eV": 0.51, "−0.3 to 0 eV": 0.7, "0 to 0.3 eV": 0.85, "0 to 1.5 eV": 0.67}, "shares_at_the_fermi_level_percent": {"La 5d": 56, "La 4f": 5, "Ag 4d": 2, "the rest": 36}, "states_at_the_fermi_level_per_eV_per_atom_of_its_element": {"La 5d": 1.63, "La 4f": 0.15, "Ag 4d": 0.052, "Zn 3d": 0.011}}, "structure": {"cell": {"a": 4.431, "b": 7.544, "c": 14.57}, "sites": [["La", "2a", 0, 0, 0], ["La", "4j", 0.5, 0, 0.3738], ["Ag", "8l", 0, 0.3099, 0.3288], ["Zn", "4h", 0, 0.1772, 0.5], ["Zn", "4i", 0, 0, 0.2205]], "relaxed_in": "r²SCAN", "starting_structure": "a calculated one from the Alexandria database"}, "ground_state": {"method": "r²SCAN", "program": "our DFT code", "energy_above_hull_meV_per_atom": 52, "magnetic_order": "ferromagnetic", "kind_of_order_is_decided_in_this_method": false}, "notes_on_the_results": {"notes": ["Within 1.5 eV of the Fermi level the density of states, per eV and atom and averaged over about 0.1 eV, is highest (0.96) at +0.40 eV. It stays above half of that from −0.58 to +0.72 eV. Within 1.5 eV of the Fermi level it is lowest (0.31) at the lower end of that range.", "The remaining notes are on the crystal's structure and ground state.", "The magnetic order is undecided, since the lowest states are too close to rank with confidence. DFT often gives a metal weak moments that the real one lacks, so this one's may not be real."]}, "run_times": {"this_property": ["Our DFT code, r²SCAN single point with density of states (11 atoms, 9×9×9 k-mesh, 16×16×16 k-mesh for the density of states, spin-polarised): 2.6 min on 16 vCPUs (AMD EPYC)."]}}